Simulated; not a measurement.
{"formula": "Sr2Pt3ZnSi4", "space_group": "P-4m2", "property": "vacancy", "of": {"defect": "Zn vacancy", "charge": 0}, "method": {"name": "r²SCAN supercell, relaxed in a fixed cell", "program": "dft", "known_error": "In 25 pure metals the vacancy's energy was 0.3 eV from the measured one on average and up to 1.1 eV off; no alloy or metallic compound was checked, and of magnetic compounds only two oxides, whose O vacancies were 0.3 and 0.9 eV too high."}, "notes": ["It is in a supercell of 50 atoms that repeats every 9.6 Å.", "In the compound the chemical potential of Zn is at most its element's, and wherever it is lower, the vacancy costs less by as much.", "The values leave out spin–orbit coupling."], "structure": {"cell": {"a": 4.281, "c": 10.04}, "sites": [["Sr", "2g", 0, 0.5, 0.251], ["Pt", "1a", 0, 0, 0], ["Pt", "2g", 0, 0.5, 0.6188], ["Zn", "1b", 0.5, 0.5, 0], ["Si", "1c", 0.5, 0.5, 0.5], ["Si", "1d", 0, 0, 0.5], ["Si", "2g", 0, 0.5, 0.8655]], "relaxed_in": "r²SCAN", "starting_structure": "a calculated one from the Alexandria database"}, "values": {"formation_energy_with_its_atom_put_in_its_element_eV": 0.97, "the_same_with_no_atom_moved_eV": 1.25, "element_as": "hcp Zn (space group P6_3/mmc)", "change_of_net_moment_muB": 0.0}, "ground_state": {"method": "r²SCAN", "program": "dft", "energy_above_hull_meV_per_atom": 9, "magnetic_order": "none"}, "notes_on_the_results": {"notes": ["Relaxing moves the nearest atoms: 4 Si by 0.02 Å inwards; 4 Pt by 0.03 Å inwards on average.", "A learned potential (PET-OMat) gave DFT its first guess, and found no other low minimum by pushing the atoms around this vacancy."]}, "run_times": {"this_property": ["The learned potential PET-OMat, relaxations of a supercell with a vacancy (49 atoms, 1 defect position): 33 s on 16 vCPUs (AMD EPYC).", "r²SCAN relaxation in a fixed cell, 2 runs (18 k-points, 5 steps): 40 s (49 atoms) and 40 s (50 atoms) on 16 vCPUs (AMD EPYC).", "r²SCAN single point, 4 runs (49 atoms): from 21 s (18 k-points) to 3.2 min (180 k-points) on 16 vCPUs (AMD EPYC), summing to 5.6 min.", "r²SCAN single point, 2 runs (10 atoms): 15 s (90 k-points) and 1.9 min (900 k-points) on 4 vCPUs (AMD EPYC).", "Together these used 2.1 vCPU-hours.", "Its runs, timed or not, include those on the perfect crystal, but not any shared ones behind its element's energy."]}}